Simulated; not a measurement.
{"formula": "BaAg2SnTe4", "space_group": "I222", "property": "relaxed structure and formation energy", "method": {"name": "r²SCAN+rVV10", "program": "dft", "known_error": "On compounds with a large volume per atom in our tests, it missed measured formation enthalpies by 0.06 eV per atom and volumes by 1.7% on average. Its competing phases and elements may have used any of our builds. Put on one zero, their energies agreed within 0.13 meV per atom in nine of ten, but about one magnetic run in fifty ended in another state."}, "notes": ["A learned potential took the relaxation's first steps, and DFT finished it. No distortion of lower symmetry was looked for, except any that an order of spins or orbitals brings, so the crystal may be unstable against one.", "The values with spin–orbit coupling rest on a further run, with no atom moved. All the others leave it out.", "The hull is built from a list of measured and predicted phases of these elements, in the same method. Most of those were relaxed by a learned potential and then loosely by DFT, which in a few left the potential's cell as it was.", "In our tests the cohesive energies of 22 transition metals missed by 0.4 eV per atom on average, and a compound carries its elements' errors in proportion.", "r²SCAN+rVV10 puts Cu's and Ag's filled d levels too high, so such a compound's gap is typically 0.6 to 1.1 eV too narrow, and can close."], "caution": "Some of these results are doubtful; see the notes after them.", "values": {"formation_energy_eV_per_atom": -0.631, "energy_above_hull_meV_per_atom": 35, "cohesive_energy_eV_per_atom": 3.39, "band_gap_eV": 0.0, "states_at_fermi_level_per_eV_per_atom": 0.03, "unenhanced_sommerfeld_coefficient_mJ_per_K2_per_mol_of_atoms": 0.07, "density_g_per_cm3": 6.08, "volume_Å3_per_atom": 33.5, "magnetic_order": "none", "formation_energy_with_spin_orbit_eV_per_atom": -0.625, "band_gap_with_spin_orbit_eV": 0.0, "states_at_fermi_level_with_spin_orbit_per_eV_per_atom": 0.03, "dimensions_of_bonding": 3, "is_polar": false, "nearest_neighbours_Å": {"Ag–Te": 2.72, "Sn–Te": 2.76, "Ba–Te": 3.61}, "neighbours": {"Ag": "4 Te (2 at 2.72 and 2 at 3.20 Å) and 1 Ag at 2.95 Å [AgTe₄, with angles of 87, 92, 130 and 176°]", "Ba": "8 Te (4 at 3.61 and 4 at 3.62 Å) [BaTe₈ triangular dodecahedron]", "Sn": "4 Te at 2.76 Å [SnTe₄ tetrahedron]", "Te": "2 Ag at 2.72 and 3.20 Å, 1 Sn at 2.76 Å and 2 Ba at 3.61 and 3.62 Å"}, "lowest_mixture_of_other_formulas": [{"formula": "AgSnTe2", "space_group": "R-3m", "share_of_atoms": 0.5, "formation_energy_eV_per_atom": -0.208, "structure_is_by_analogy": true}, {"formula": "Ba3Ag2Te6", "space_group": "Imm2", "share_of_atoms": 0.344, "formation_energy_eV_per_atom": -1.217, "structure_is_from": "our own calculations"}, {"formula": "BaAg2Te2", "space_group": "Pnma", "share_of_atoms": 0.156, "formation_energy_eV_per_atom": -0.917, "structure_is_from": "the Materials Project"}], "energy_above_that_mixture_meV_per_atom": 35}, "structure": {"cell": {"a": 7.592, "b": 8.044, "c": 8.778}, "sites": [["Ag", "4i", 0, 0, 0.3318], ["Ba", "2b", 0.5, 0, 0], ["Sn", "2d", 0, 0.5, 0], ["Te", "8k", 0.2117, 0.2999, 0.1785]], "relaxed_in": "r²SCAN+rVV10", "before_relaxation": {"source": "a calculated one, made by putting other elements into a structure from the Materials Project or the Crystallography Open Database and relaxing it with the learned potential PET-OMat", "space_group": "I222", "cell": {"a": 7.667, "b": 8.108, "c": 9.09}, "sites": [["Ag", "4i", 0, 0, 0.3322], ["Ba", "2b", 0.5, 0, 0], ["Sn", "2d", 0, 0.5, 0], ["Te", "8k", 0.212, 0.3031, 0.179]]}}, "notes_on_the_results": {"notes": ["The states at the Fermi level are averaged over about 0.1 eV. Its bands overlap so little that this average may be what gives it most of them, so they and the Sommerfeld coefficient are only rough.", "Through its 4 Te, Ag shares edges with 4 Ba, and corners with 4 Ag (Ag–Te–Ag 150°) and 4 Sn. Through its 8 Te, Ba shares edges with 8 Ag and 2 Sn, and corners with 8 Ba and 4 Sn. Through its 4 Te, Sn shares edges with 2 Ba, and corners with 8 Ag and 4 Ba.", "The formation energy is relative to fcc Ag, bcc Ba, grey Sn and trigonal Te.", "Another structure of this formula, one from our own calculations in space group Ama2, lies 19 meV per atom below the crystal. That structure has a formation energy of −0.650 eV per atom and 34.2 Å³ per atom, and is listed with 16 atoms in its primitive cell. On its own mesh of k-points, that structure's gap is 1.0 eV in r²SCAN+rVV10.", "No moments survive from a start with parallel spins.", "It has no gap, as the valence and conduction bands overlap, by at least 0.03 eV.", "With spin–orbit coupling it has no gap, as the valence and conduction bands overlap by at least 0.04 eV. Without it there is none, as they overlap by at least 0.03 eV. The two overlaps come from different k-points, so a change in them needn't all be the coupling's."]}, "run_times": {"relaxation_and_ground_state": ["r²SCAN+rVV10 single point, 5 runs (8 atoms): from 8 s (45 k-points, light settings) to 20 s (6×6×6 k-mesh) on 4 vCPUs, summing to 70 s.", "r²SCAN+rVV10 relaxation (8 atoms, 4×4×4 k-mesh, 7 steps): 12 s on 16 vCPUs (AMD EPYC).", "r²SCAN+rVV10 single point with band energies (8 atoms, 96 k-points, bands at 96 k-points): 18 s on 16 vCPUs (AMD EPYC).", "r²SCAN+rVV10 single point with band energies, 3 runs (8 atoms, 96 k-points): from 15 s (bands at 31 k-points) to 1.7 min (bands at 479 k-points) on 4 vCPUs, summing to 2.4 min.", "r²SCAN+rVV10 single point with density of states (8 atoms, 4×4×4 k-mesh, 8×8×8 k-mesh for the density of states): 10 s on 16 vCPUs (AMD EPYC).", "r²SCAN+rVV10+SOC single point with density of states (8 atoms, 4×4×4 k-mesh, 8×8×8 k-mesh for the density of states): 43 s on 16 vCPUs (AMD EPYC).", "r²SCAN+rVV10+SOC single point with band energies (8 atoms, 4×4×4 k-mesh, bands at 13 k-points): 71 s on 4 vCPUs (Intel Xeon Platinum 8375C).", "r²SCAN+rVV10+SOC single point with band energies (8 atoms, 4×4×4 k-mesh, with a search for the band edges over many further k-points): 26 s on 16 vCPUs (AMD EPYC).", "Together these used 48 vCPU-minutes."]}}